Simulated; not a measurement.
{"formula": "BaB6", "space_group": "Pm-3m", "property": "the elastic constants, and the bulk, shear and Young's moduli, in HSE06+D3", "method": {"name": "small strains in HSE06, starting from the crystal as relaxed in HSE06+D3", "program": "dft", "run_in": "HSE06+D3", "as_run": ["The DFT code strained the relaxed crystal in HSE06+D3. Its stresses are corrected for a coarse k-mesh by runs of r²SCAN+rVV10. r²SCAN has next to no gap there, so that correction is rough."], "in_general": "The crystal is relaxed in HSE06, with D3 dispersion if its ground state is in HSE06+D3 or has layers, chains or molecules, and strained slightly along each independent direction, in its magnetic order. Each cell's atoms are relaxed on a coarse k-mesh, and r²SCAN's change of stress on a fine one corrects for that, except in magnetic, correlated or nearly gapless insulators. The moduli are Hill's means at 0 K. The DFT code relaxes the crystal and each strained cell's atoms, and gives the stresses. Our own scripts combine them and fit the constants."}, "caution": "Some of these results are doubtful; see the notes after them.", "values": {"bulk_modulus_in_HSE06+D3_in_GPa": 159, "shear_modulus_in_HSE06+D3_in_GPa": 148, "Young's_modulus_in_HSE06+D3_in_GPa": 339}, "structure": {"cell": {"a": 4.218}, "sites": [["Ba", "1a", 0, 0, 0], ["B", "6f", 0.2054, 0.5, 0.5]], "relaxed_in": "HSE06+D3", "starting_structure": "a measured one from the Crystallography Open Database"}, "notes_on_the_results": {"notes": ["The DFT code strained the relaxed crystal in HSE06+D3. Its stresses are corrected for a coarse k-mesh by runs of r²SCAN+rVV10. r²SCAN has next to no gap there, so that correction is rough.", "Elastic constants in GPa (atoms relaxed under strains of about 2%): C₁₁ = 428, C₁₂ = 24.6, C₄₄ = 120.", "A polycrystal, by Hill's mean: bulk modulus 159 GPa, shear modulus 148 GPa, Young's modulus 339 GPa, Poisson's ratio 0.14.", "With 500 k-points on the coarse mesh in place of 256, the bulk and shear moduli are 159 and 148 GPa, and single strains' stiffnesses move by up to 1%.", "Held at the hybrid's lattice and not its own, and with its atoms relaxed, r²SCAN+rVV10 gives a bulk modulus of 171 GPa and a shear modulus of 151 GPa."], "on_the_method": {"caveats": ["With 500 k-points on the coarse mesh in place of 256, the bulk and shear moduli are 159 and 148 GPa, and single strains' stiffnesses move by up to 1%."]}}, "run_times": {"this_calculation": ["r²SCAN+rVV10 relaxation in a fixed cell for the elastic constants, 3 runs (7 atoms, 16×16×16 k-mesh): from 4 s (3 steps) to 19 s (4 steps) on 16 vCPUs (AMD EPYC), summing to 39 s.", "HSE06+D3 relaxation in a fixed cell for the elastic constants, 2 runs (7 atoms, 256 k-points): 37 s (3 steps) and 73 s (4 steps) on 16 vCPUs.", "r²SCAN+rVV10 single point for the elastic constants, 4 runs (7 atoms): from 3 s (500 k-points) to 8 s (256 k-points) on 4 vCPUs, summing to 22 s.", "r²SCAN+rVV10 single point for the elastic constants, 2 runs (7 atoms, 16×16×16 k-mesh): 8 to 10 s each on 16 vCPUs.", "HSE06+D3 single point for the elastic constants, 2 runs (7 atoms, 500 k-points): 64 to 73 s each on 16 vCPUs.", "Together these used 83 vCPU-minutes."]}}